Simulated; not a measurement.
{"formula": "La5Pd2O12", "space_group": "C2/m", "property": "surface energy and work function", "of": {"face": "(0 0 1)", "terminations": ["LaO2, with 2 O at 0.65 Å beneath it as cut", "La, with 2 O at 0.49 Å beneath it as cut"]}, "method": {"name": "r²SCAN on a slab", "program": "dft", "known_error": "In our r²SCAN tests on four faces of Fe and Ni, work functions were 0.25 to 1.0 eV too low, and Fe's mean surface energy matched measurement; other magnets' are untested."}, "notes": ["The slab was started in the crystal's magnetic order, and no other was tried at the face.", "The surface stress is rough: in our test on one face of a metal, it went from 0.8 to 1.9 N/m with the mesh and the thickness.", "The cut breaks 15.2 La–O (2.46 to 2.55 Å) bonds per nm², for the two new faces together.", "The slab's two sides differ, so its energy and stress are their means, and any pair of numbers is in the order of the terminations.", "The slab is bare and stoichiometric. A learned potential (PET-OMat) chose its cut and starting positions, from which r²SCAN relaxed it, with its middle held. A reconstruction may have been missed, and no other thickness was tried.", "The remaining notes are on the crystal's structure and ground state.", "Without a U, r²SCAN can turn an insulating oxide or halide with moments into a metal.", "r²SCAN can give a metal moments that are too large, or that the real one lacks, and can choose the wrong order."], "structure": {"cell": {"a": 12.972, "b": 6.096, "c": 7.704, "beta": 107.12}, "sites": [["La", "2a", 0, 0, 0], ["La", "4i", 0.305, 0, 0.6628], ["La", "4i", 0.3068, 0, 0.1433], ["Pd", "4h", 0, 0.2457, 0.5], ["O", "4i", 0.0001, 0, 0.669], ["O", "4i", 0.499, 0, 0.6701], ["O", "8j", 0.1536, 0.2477, 0.0773], ["O", "8j", 0.1599, 0.261, 0.5794]], "relaxed_in": "r²SCAN", "starting_structure": "a guess, made by putting other elements into another crystal's structure, and relaxing or resizing it with learned potentials", "slab": {"atoms": 38, "thickness_A": 14.7, "surface_cell": {"a": 6.1, "b": 7.17, "gamma": 115.2}}}, "values": {"mean_surface_energy_J_per_m2": 1.0, "work_function_eV": [5.06, 2.88], "mean_tensile_surface_stress_averaged_over_directions_N_per_m": 0.3, "outer_atoms_move_out_from_slab_middle_A": [{"O": -0.02, "La": -0.19}, {"La": -0.12}]}, "ground_state": {"method": "r²SCAN", "program": "dft", "energy_above_hull_meV_per_atom": 0, "magnetic_order": "ferromagnetic"}, "run_times": {"this_property": ["The learned potential PET-OMat, first guess at the structure, which DFT may not use (19 atoms): 8 s on 4 vCPUs (Intel Xeon).", "The learned potential PET-OMat, screening and relaxations of candidate slabs, 3 runs (at most 96 atoms): from 1.7 min (1 face) to 4.3 min (14 faces) on 16 vCPUs, summing to 9.1 min.", "r²SCAN relaxation in a fixed cell, 3 runs (spin-polarised, cell with vacuum): from 1.9 min (38 atoms, 30 k-points, 6 steps) to 3.8 min (76 atoms, 18 k-points, 5 steps) on 16 vCPUs (AMD EPYC), summing to 7.9 min.", "r²SCAN single point, 6 runs (spin-polarised): from 77 s (19 atoms, 9×9×9 k-mesh) to 6.5 min (76 atoms, 40 k-points, cell with vacuum) on 16 vCPUs (AMD EPYC), summing to 17 min.", "Together these used 9.2 vCPU-hours.", "These runs were for 3 cuts of its faces together."]}}